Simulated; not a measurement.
{"formula": "Sc4CoAs", "space_group": "Pnma", "property": "magnetic ground state among collinear orders", "method": {"name": "r²SCAN", "program": "dft", "known_error": "On metals of V to Ni other than oxides and halides in our tests, it told rightly whether a magnet has a net moment or is an antiferromagnet in 82 of 96, made strong magnets' net moments 14% too large on average, and gave moments to 13 of 22 that have no magnetic order. Its competing phases and elements may have used any of our builds. Put on one zero, their energies agreed within 0.13 meV per atom in nine of ten, but about one magnetic run in fifty ended in another state."}, "notes": ["The moments are spins alone, and a site's is that within a sphere whose radius is about 0.4 of its atom's shortest bond.", "A label such as Sc2 counts that element's sites, in the structure's order.", "The polarisation is averaged over about 0.1 eV.", "Moments that are too large can reverse the polarisation's sign, as they do in iron.", "r²SCAN puts the magnetic metals Cr, Fe and Co too low in energy beside many of their compounds, so one that has been made can seem unstable, most of all where that element is among its competing phases.", "In our tests r²SCAN made most magnetic metals' net moments too large, a few by over half. A weak moment can be several times too large, and even a large one may not be real."], "caution": "Some of these results are doubtful; see the notes after them.", "structure": {"cell": {"a": 7.184, "b": 3.822, "c": 16.97}, "sites": [["Sc", "4c", 0.012, 0.25, 0.0673], ["Sc", "4c", 0.0317, 0.25, 0.7821], ["Sc", "4c", 0.1372, 0.25, 0.5538], ["Sc", "4c", 0.1445, 0.25, 0.353], ["Co", "4c", 0.246, 0.25, 0.9419], ["As", "4c", 0.2662, 0.25, 0.1911]], "relaxed_in": "r²SCAN", "starting_structure": "a calculated one from the Alexandria database"}, "values": {"magnetic_order": "ferromagnetic", "kind_of_order_is_decided_in_this_method": false, "net_moment_μB_per_formula_unit": 1.16, "magnetisation_T": 0.12, "site_moments_μB": {"Sc2": 0.37, "Sc3": -0.06, "Sc4": 0.09, "Co": 0.44}, "spin_polarisation_at_fermi_level_percent": 23, "list_of_orders": [{"order": "parallel spins", "energy_meV_per_magnetic_atom": 0}, {"order": "spins opposed in none of the Sc2–Sc2 pairs at 3.75 Å, none of the Co–Co pairs at 3.82 Å and all at 4.48 Å (0.6 μB on Co)", "energy_meV_per_magnetic_atom": 2.0}, {"order": "spins opposed in half of the Sc2–Sc2 pairs at 3.75 Å, none of the Co–Co pairs at 3.82 Å and half at 4.48 Å", "energy_meV_per_magnetic_atom": 12.5}]}, "ground_state": {"method": "r²SCAN", "program": "dft", "energy_above_hull_meV_per_atom": 30}, "notes_on_the_results": {"notes": ["By their coarse meshes of k-points, the list's energies can be several meV off.", "The magnetic order is undecided, since the lowest states are too close to rank with confidence. One of them has opposed spins and no net moment, and the values are for another.", "This is the lowest state found from 46 collinear starts. The list's distances and energies, per magnetic atom, are from rougher runs with fewer k-points, on the structure relaxed from parallel spins. With the two compared states relaxed and with the full k-points, the best other state lies 0.8 meV per magnetic atom higher. The list leaves out further states, from +22 up. The atoms that count as magnetic here are 1/4 of the Sc and all of the Co."]}}